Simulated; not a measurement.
{"formula": "HfNiSi3", "space_group": "Cmmm", "property": "electric field gradients and quadrupole couplings", "method": {"name": "r²SCAN", "program": "our DFT code", "known_error": "In our tests on 74 crystals, 83 quadrupole couplings of various elements lay typically 10% from the measured ones, and within 25% four times in five, though small ones can be far off."}, "notes": ["The gradients are for atoms at rest. Vzz is the tensor's principal value of largest size. A coupling is the size of eQVzz/h, for the isotope's tabulated quadrupole moment Q (Stone, IAEA, INDC(NDS)-0833, 2021). A site's number counts its element's sites in the structure's order.", "Spin–orbit coupling is left out, which can move the gradients at and beside Hf. In our tests it moved some heavy elements' by next to nothing, and Bi's in Bi₂Se₃ by over half.", "The gradient at Ni is less sure than the known error says. In our repeats of gradients over 0.3 × 10²¹ V/m² that passed our other checks, our DFT code's and VASP's sizes differed by over a quarter at 17 of 48 sites of Ni and 12 of 44 of Ir, against 4% of all others."], "caution": "Some of these results are doubtful; see the notes after them.", "values": {"sites": {"Hf": {"Vzz_1e21_V_per_m2": -3.5, "asymmetry": 0.2, "Vzz_axis": "along c", "isotope": "177Hf", "quadrupole_coupling_size_MHz": 286, "highest_NQR_line_MHz": 60.9}, "Ni": {"Vzz_1e21_V_per_m2": 1.28, "asymmetry": 0.19, "isotope": "61Ni", "quadrupole_coupling_size_MHz": 5.02, "highest_NQR_line_MHz": 2.52}, "Si1": {"Vzz_1e21_V_per_m2": 4.88, "asymmetry": 0.19}, "Si2": {"Vzz_1e21_V_per_m2": 3.74, "asymmetry": 0.35}, "Si3": {"Vzz_1e21_V_per_m2": -2.89, "asymmetry": 0.46}}}, "structure": {"cell": {"a": 3.882, "b": 20.124, "c": 3.762}, "sites": [["Hf", "4i", 0, 0.1731, 0], ["Ni", "4j", 0, 0.3863, 0.5], ["Si", "4i", 0, 0.4422, 0], ["Si", "4j", 0, 0.0584, 0.5], ["Si", "4j", 0, 0.2797, 0.5]], "relaxed_in": "r²SCAN", "starting_structure": "a calculated one from the Alexandria database"}, "ground_state": {"method": "r²SCAN", "program": "our DFT code", "energy_above_hull_meV_per_atom": 31, "magnetic_order": "none"}, "notes_on_the_results": {"notes": ["At Ni, Si1, Si2 and Si3, a coarser mesh of k-points may change the gradient by up to a quarter, or by 0.04 × 10²¹ V/m² where it is small.", "The remaining notes are on the crystal's structure and ground state.", "The crystal's relaxation began in space group P2/m with 10 atoms in the primitive cell, and ended within 0.03 Å of the higher symmetry of space group Cmmm."]}, "run_times": {"this_property": ["Our DFT code, r²SCAN single point with electric field gradients, 2 runs (10 atoms): 23 s (1,300 k-points) and 51 s (2,772 k-points) on 16 vCPUs (AMD EPYC)."]}}